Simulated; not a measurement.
{"formula": "Li2MnO2", "space_group": "P-3m1", "property": "refractive index and optical absorption", "method": {"name": "r²SCAN+U by independent particles, moved to HSE06's gap, without excitons, local fields, phonons or spin–orbit coupling", "program": "dft", "known_error": "We have no test on magnets, and in our tests on 54 other crystals with direct gaps over 1.2 eV, it missed the refractive index measured below the gap by 3% on average."}, "notes": ["In a magnet one shift for all transitions is crude, and those within an ion's own shell, which colour many such crystals, are missing. Its magnetic order, with its orbitals, has less symmetry than the given structure, and so adds to any difference between polarisations. Domains, or warmth, would average that part out.", "The onsets share the error of HSE06's gap. We have no test on such salts of divalent manganese, and in our tests on ten ionic halides without moments, to which it gave 4 to 6 eV, HSE06 was 1.1 to 2.6 eV narrower than the measured band gap.", "The remaining notes are on the crystal's structure and ground state.", "A non-collinear magnetic order, of which none was calculated, may be lower.", "In our tests on oxides of divalent Mn or Ni, the gap in r²SCAN with a U was mostly too narrow, by up to 1.8 eV.", "r²SCAN+U can choose the wrong magnetic order, or give one to a crystal that really has none."], "caution": "Some of these results are doubtful; see the notes after them.", "structure": {"cell": {"a": 3.169, "c": 5.268}, "sites": [["Li", "2d", "1/3", "2/3", 0.3703], ["Mn", "1a", 0, 0, 0], ["O", "2d", "1/3", "2/3", 0.7519]], "relaxed_in": "r²SCAN+U (U = 1.7 eV on Mn)", "starting_structure": "a measured one from the Crystallography Open Database"}, "values": {"refractive_index_at_long_wavelengths": 1.82, "electronic_permittivity": 3.32, "refractive_index_at_589_nm": 1.85, "refractive_index_at_589_nm_by_polarisation": {"across c": 1.85, "along c": 1.86}, "birefringence_at_long_wavelengths": 0.01, "birefringence_at_589_nm": 0.012, "abbe_number": 38, "onset_of_direct_absorption_at_1_per_μm_eV": 5.01, "onset_above_band_gap_eV": 0.69, "onset_of_direct_absorption_at_10_per_μm_eV": 5.31, "direct_absorption_at_589_nm_per_μm": 0, "efficiency_of_an_ideal_solar_cell_0.5_μm_thick_by_direct_absorption_percent": 0.0}, "ground_state": {"method": "r²SCAN+U", "program": "dft", "energy_above_hull_meV_per_atom": 6, "magnetic_order": "antiferromagnetic"}, "notes_on_the_results": {"notes": ["Every transition is moved up by 0.92 eV, which makes the least direct gap 4.38 eV, as in HSE06. The band gap in HSE06 is 4.32 eV, and without phonons nothing is absorbed between the two.", "The transition across r²SCAN+U's least direct gap is forbidden or nearly so: its Kane energy 2|p|²/m is under 0.01 eV. The first transition at that point whose mean Kane energy is 1 eV or more lies 1.65 eV higher.", "Direct absorption that is under 1 per μm, but can still matter in a thick piece, begins at the least direct gap of 4.38 eV.", "Some polarisation reaches 1 per μm at 4.98 eV, and at 5.09 eV all of them do, a spread of 0.10 eV. By axis, it is first reached at 5.03 eV across c and 4.99 eV along c.", "Up to 11 eV, the mean ε₂, smoothed, has peaks of 0.83 at 5.6 eV, 4.5 at 8.2 eV and 4.2 at 9.5 eV.", "The order of its spins splits polarisations that the given structure makes alike, so the spread of the onsets is unsure, and the birefringence may owe something to that order.", "The remaining notes are on the crystal's structure and ground state.", "In its magnetic order, a distortion shifts atoms by up to 0.02 Å, which is averaged out in the structure that is given."]}, "run_times": {"this_property": ["HSE06 single point with band energies (20 atoms, 36 k-points, bands at 5 k-points, spin-polarised): 33 s on 16 vCPUs (AMD EPYC).", "r²SCAN+U single point with independent-particle optics, 2 runs (20 atoms, 288 k-points, spin-polarised): 35 s (1 k-point for the optics, 48 empty bands) and 15 min (67 empty bands) on 16 vCPUs (AMD EPYC).", "Together these used 4.4 vCPU-hours."]}}